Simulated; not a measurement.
{"formula": "C18H15ClO4", "space_group": "P2_1", "property": "spin–orbit splittings at the band edges", "method": {"name": "r²SCAN with spin–orbit coupling", "program": "dft", "known_error": "In our tests on 11 semiconductors with no atom heavier than tellurium, r²SCAN's split-off energies were typically 5% under the measured ones (in Carrier and Wei, arXiv:cond-mat/0403409), while its gaps are usually too narrow, and its spin splittings have had only one test against measurement (Sakano et al., arXiv:1205.3005)."}, "notes": ["The bands, and so the gap, were made self-consistent with spin–orbit coupling, with no atom moved.", "Coordinates of k are in the reciprocal axes of the conventional cell.", "The remaining notes are on the crystal's structure and ground state.", "In a crystal of molecules, the gap in r²SCAN+rVV10 was typically 35 to 45% narrower than by G₀W₀ in our tests."], "values": {"r²SCAN_gap_without_the_coupling_eV": 2.92, "r²SCAN_gap_with_the_coupling_eV": 2.92, "valence_top_at": "zone-boundary point k = (0, 0, 0.5)", "conduction_bottom_at": "zone-boundary point k = (0.5, 0, −0.5)", "valence_spin_splitting_meV": 0, "valence_spin_splitting_coefficient_α_eV_Å": "under 0.05", "conduction_spin_splitting_meV": 0, "conduction_spin_splitting_coefficient_α_eV_Å": "under 0.05"}, "structure": {"cell": {"a": 9.802, "b": 6.45, "c": 12.979, "beta": 109.27}, "sites": [["C", "2a", 0.0331, -0.0018, 0.1859], ["C", "2a", 0.0874, 0.1009, 0.6883], ["C", "2a", 0.1226, 0.4478, 0.9938], ["C", "2a", 0.1447, 0.9824, 0.7819], ["C", "2a", 0.1601, 0.1108, 0.613], ["C", "2a", 0.2712, 0.8683, 0.7977], ["C", "2a", 0.2796, 0.4134, 0.0628], ["C", "2a", 0.2867, 1, 0.6272], ["C", "2a", 0.3031, 0.4882, 0.3423], ["C", "2a", 0.3079, 0.7893, -0.0001], ["C", "2a", 0.313, 0.4968, 0.2385], ["C", "2a", 0.3395, 0.876, 0.7185], ["C", "2a", 0.3409, 0.7421, 0.8967], ["C", "2a", 0.3414, 0.6671, 0.4061], ["C", "2a", 0.3597, 0.6721, 0.1976], ["C", "2a", 0.3648, 0.6221, 0.0858], ["C", "2a", 0.3894, 0.8442, 0.3669], ["C", "2a", 0.3998, 0.8473, 0.262], ["H", "2a", -0.0131, 0.1842, 0.6733], ["H", "2a", 0.0189, 0.0256, 0.2644], ["H", "2a", 0.0759, 0.1352, 0.1583], ["H", "2a", 0.1047, 0.8667, 0.1902], ["H", "2a", 0.0881, 0.9783, 0.8409], ["H", "2a", 0.1936, 0.8226, 0.9845], ["H", "2a", 0.2658, 0.3498, 0.372], ["H", "2a", 0.3288, 0.2995, 0.0241], ["H", "2a", 0.3324, 0.6666, 0.4872], ["H", "2a", 0.3427, 0.0131, 0.5683], ["H", "2a", 0.3654, 0.9341, 0.031], ["H", "2a", 0.4197, 0.9807, 0.4181], ["H", "2a", 0.4373, 0.7867, 0.7317], ["H", "2a", 0.4379, 0.9837, 0.2311], ["H", "2a", 0.4766, 0.5893, 0.0914], ["O", "2a", 0.0253, 0.4781, 0.0299], ["O", "2a", 0.1094, 0.4499, 0.8885], ["O", "2a", 0.2834, 0.334, 0.1672], ["O", "2a", 0.4316, 0.612, 0.8965], ["Cl", "2a", 0.0897, 0.2625, 0.4976]], "relaxed_in": "r²SCAN+rVV10", "starting_structure": "a measured one from the Crystallography Open Database"}, "ground_state": {"method": "r²SCAN+rVV10", "program": "dft", "energy_above_hull_meV_per_atom": 229, "magnetic_order": "none"}, "notes_on_the_results": {"notes": ["Without the coupling, neither edge is a threefold level that lies clear of the other bands, so no split-off energy is given.", "Spins at the valence edge: the band's two branches lie within 1 meV of each other. Near the zone-boundary point k = (0, 0, 0.5) they have no splitting that is linear in k, or one with a coefficient under 0.05 eV Å.", "Spins at the conduction edge: the band's two branches lie within 1 meV of each other. Near the zone-boundary point k = (0.5, 0, −0.5) they have no splitting that is linear in k, or one with a coefficient under 0.05 eV Å."]}, "run_times": {"this_property": ["r²SCAN single point, 2 runs (76 atoms): 26 s (12 k-points) and 53 s (50 k-points) on 16 vCPUs (Intel Xeon).", "r²SCAN single point with band energies, 3 runs (76 atoms, 12 k-points): from 28 s (bands at 15 k-points) to 48 s (bands at 45 k-points) on 16 vCPUs (Intel Xeon), summing to 1.9 min.", "r²SCAN+SOC single point with band energies (76 atoms, 12 k-points, with a search for the band edges over many further k-points): 7.7 min on 16 vCPUs (Intel Xeon).", "Together these used 2.9 vCPU-hours."]}}